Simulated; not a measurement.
{"formula": "Co4Ta2O9", "space_group": "P-3c1", "property": "relaxed structure and formation energy", "method": {"name": "r²SCAN+U (U = 2.3 eV on Co)", "program": "dft", "known_error": "On oxides and halides with a U in our tests, it missed measured formation enthalpies by 0.03 eV per atom and volumes by 1% on average. Its competing phases and elements may have used any of our builds. Put on one zero, their energies agreed within 0.13 meV per atom in nine of ten, but about one magnetic run in fifty ended in another state."}, "notes": ["A learned potential took the relaxation's first steps, and DFT finished it. No distortion of lower symmetry was looked for, except any that an order of spins or orbitals brings, so the crystal may be unstable against one.", "The values with spin–orbit coupling rest on a further run, with no atom moved and the spins started along c. All the others leave it out.", "The hull is built from a list of measured and predicted phases of these elements, in the same method. Most of those were relaxed by a learned potential and then loosely by DFT, which in a few left the potential's cell as it was.", "The energies of the metals with a U, and of O₂, F₂ and Cl₂, each have a shift that is fitted to measured formation enthalpies.", "A label such as Co1 counts that element's sites, in the structure's order.", "The formation energy is relative to Co's fitted energy, bcc Ta and O₂'s fitted energy.", "The relaxed crystal is itself among the listed phases, one from the Materials Project.", "In our tests on oxides, the gap in r²SCAN with a U missed measured ones by 0.5 eV on average, and was about as often too wide as too narrow.", "r²SCAN+U can choose the wrong magnetic order, or give one to a crystal that really has none."], "caution": "Some of these results are doubtful; see the notes after them.", "values": {"formation_energy_eV_per_atom": -2.179, "energy_above_hull_meV_per_atom": 3, "band_gap_eV": 2.92, "gap_is_direct": true, "least_direct_gap_eV": 2.92, "density_g_per_cm3": 7.5, "volume_Å3_per_atom": 10.95, "magnetic_order": "antiferromagnetic", "kind_of_order_is_decided_in_this_method": false, "net_moment_μB_per_formula_unit": 0.0, "formation_energy_with_spin_orbit_eV_per_atom": -2.178, "band_gap_with_spin_orbit_eV": 2.91, "dimensions_of_bonding": 3, "is_polar": false, "nearest_neighbours_Å": {"Ta–O": 1.9, "Co–O": 2.03}, "neighbours": {"Co1": "6 O (3 at 2.07 and 3 at 2.17 Å) [CoO₆ octahedron, angles 82 to 100°]", "Co2": "6 O (3 at 2.03 and 3 at 2.25 Å) [CoO₆ octahedron, uneven bonds, angles 79 to 105°]", "Ta": "6 O (3 at 1.90 and 3 at 2.12 Å) [TaO₆ octahedron, uneven bonds, angles 74 to 103°]", "O1": "2 Co at 2.03 Å and 2 Ta at 2.12 Å", "O2": "1 Ta at 1.90 Å and 3 Co (1 at 2.07, 1 at 2.17 and 1 at 2.25 Å)"}, "shortest_distances_of_other_pairs_Å": {"Co–Co": 2.95, "Ta–Ta": 3.04, "Co–Ta": 3.08}, "lowest_mixture_of_other_formulas": [{"formula": "CoTa2O6", "space_group": "P4_2/mnm", "share_of_atoms": 0.6, "formation_energy_eV_per_atom": -2.814}, {"formula": "CoO", "space_group": "P6_3mc", "share_of_atoms": 0.4, "formation_energy_eV_per_atom": -1.233, "structure_is_from": "the Materials Project"}], "energy_above_that_mixture_meV_per_atom": 3}, "structure": {"cell": {"a": 5.184, "c": 14.118}, "sites": [["Co", "4d", "1/3", "2/3", 0.0159], ["Co", "4d", "1/3", "2/3", 0.3069], ["Ta", "4c", 0, 0, 0.1423], ["O", "6f", 0.2862, 0, 0.25], ["O", "12g", 0.0234, 0.3419, 0.9156]], "relaxed_in": "r²SCAN+U (U = 2.3 eV on Co)", "before_relaxation": {"source": "a calculated one from the Materials Project", "space_group": "P-3c1", "cell": {"a": 5.208, "c": 14.315}, "sites": [["Co", "4d", "1/3", "2/3", 0.0146], ["Co", "4d", "1/3", "2/3", 0.3083], ["Ta", "4c", 0, 0, 0.1433], ["O", "6f", 0.2877, 0, 0.25], ["O", "12g", 0.0216, 0.3416, 0.9155]]}}, "notes_on_the_results": {"notes": ["Through its 6 O, Co1 shares a face with 1 Co, edges with 3 Co, and corners with 3 Co (Co–O–Co 129°) and 6 Ta. Through its 6 O, Co2 shares a face with 1 Co, edges with 3 Ta, and corners with 6 Co (Co–O–Co 114 to 129°) and 3 Ta. Through its 6 O, Ta shares a face with 1 Ta, edges with 3 Co, and corners with 9 Co.", "The CoO in the mixture lies 4 meV per atom below its usual form, which is in space group Fm-3m (COD 1533087).", "Another structure of this formula, one from the Materials Project in space group Pbcn, lies 2 meV per atom above the crystal, which counts as a tie, and has nearly the same volume.", "The magnetic order is undecided, since the lowest states are too close to rank with confidence.", "The gap depends on the order: in r²SCAN+U and on the same k-points, another state, with a net moment of 3.0 μB per formula unit, has a gap that is 0.10 eV narrower.", "Occupations of the d shells' natural orbitals, out of 1 for each spin, with U = 2.3 eV on Co: Co1, majority 1.00 × 3, 0.99 × 2 and minority 0.99 × 2, 0.11 × 2, 0.04; Co2, majority 1.00 × 3, 0.99 × 2 and minority 0.99 × 2, 0.12 × 2, 0.04.", "The electrons with a U may settle in several states, and this is the lowest that a search found in this cell.", "The band gap is direct, at a point near k = (0.47, 0.06, 0). Here k is in the reciprocal axes of the conventional cell."]}, "run_times": {"relaxation_and_ground_state": ["The learned potential PET-OMat, first guess at the structure, which DFT may not use (30 atoms): 18 s on 4 vCPUs (Intel Xeon).", "r²SCAN+U single point, 52 runs: from 11 s (30 atoms, 36 k-points, light settings) to 96 s (60 atoms, 18 k-points, spin-polarised, light settings) on 4 vCPUs, summing to 34 min.", "r²SCAN+U single point, 9 runs (spin-polarised): from 5 s (30 atoms, 36 k-points, light settings) to 83 s (30 atoms, 144 k-points) on 16 vCPUs, summing to 2.8 min.", "r²SCAN+U single point (30 atoms, 144 k-points, spin-polarised): 4 s on one H100 GPU.", "r²SCAN+U search for the lowest filling of the orbitals, 2 runs (30 atoms, 9 k-points, spin-polarised, light settings): 27 to 68 s each on 4 vCPUs (AMD EPYC).", "r²SCAN+U relaxation (30 atoms, 36 k-points, spin-polarised, 6 steps): 66 s on 4 vCPUs (Intel Xeon Platinum 8259CL).", "r²SCAN+U single point with band energies, 3 runs (30 atoms, spin-polarised): from 26 s (36 k-points, bands at 9 k-points) to 2.5 min (144 k-points, bands at 49 k-points) on 4 vCPUs, summing to 4.2 min.", "r²SCAN+U single point with band energies (30 atoms, 144 k-points, bands at 21 k-points, spin-polarised): 4 s on one H100 GPU.", "r²SCAN+U+SOC single point with band energies (30 atoms, 36 k-points, bands at 9 k-points): 5.4 min on 16 vCPUs (Intel Xeon).", "Together these used 5.0 vCPU-hours and 8 s of an H100."]}}